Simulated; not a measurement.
{"formula": "Mg2AsN3", "space_group": "Cmc2_1", "property": "doping limits", "method": {"name": "r²SCAN supercells of the charged native defects, at one k-point, corrected for their size, and set against HSE06's band edges", "program": "VASP 6.6.1, with our DFT code for the band edges and the permittivity, and pydefect 0.10.1 for the correction", "known_error": "Where two crystals' limits differed by 0.75 eV or more, the one with the lower value had reached the higher measured carrier density in 26 of 26 p-type pairs, mostly against three oxides, and 36 of 47 n-type ones, and in wide gaps the limits can be too hopeful by 0.7 eV or more."}, "notes": ["The limits are from vacancies of Mg, As and N; interstitial Mg, As and N; the antisites N on Mg, Mg on N, As on Mg and Mg on As. Net charges are in brackets, with any spin. With its electrons paired, each is taken at its usual charges, or, if it has none, at growing charges of both signs, up to one that is too great for it, and beyond 4 only as far as its ions' full charges lead. Unpaired electrons are tried where one of those states has a level for them. A listed state needn't be the defect's stable one anywhere in the gap, and at a high charge may include carriers that the host traps beside it. The supercell has 72 atoms, and its images lie 9.9 Å apart. There, at one mean-value k-point, away from Γ, VASP relaxed 90 defect structures with PBEsol, and then, with r²SCAN, each defect's best at each charge that it held. A relaxation stops, often at its first step in the second functional, once it is predicted to gain under 4 meV more in the first or 8 meV in the second, and that gain is counted. One that runs out of steps may have up to 50 meV left. The size correction (after Kumagai and Oba) uses a static permittivity of 7.6 to 10.5 by axis.", "A limit is the Fermi level at which the first of these native defects costs nothing, and says nothing of whether a dopant dissolves or is shallow.", "The remaining notes are on the crystal's structure and ground state.", "The gap in r²SCAN is typically 20 to 30% too narrow, by our tests."], "structure": {"cell": {"a": 9.93, "b": 5.745, "c": 5.036}, "sites": [["Mg", "8b", 0.1661, 0.163, 0], ["As", "4a", 0, 0.3334, 0.5005], ["N", "4a", 0, 0.3675, 0.8674], ["N", "8b", 0.1494, 0.1884, 0.4138]], "relaxed_in": "r²SCAN", "starting_structure": "a calculated one, made by putting other elements into a structure from the Materials Project or the Crystallography Open Database and relaxing it with the learned potential PET-OMat"}, "values": {"host_band_gap_eV": 4.1, "p_type_limit_above_valence_band_eV": 0.73, "n_type_limit_below_conduction_band_eV": 0.42, "growth_for_these_limits": "the one that needs the least gas"}, "ground_state": {"method": "r²SCAN", "program": "our DFT code", "energy_above_hull_meV_per_atom": 0, "magnetic_order": "none"}, "notes_on_the_results": {"notes": ["Aligned by the mean electrostatic potential, HSE06's valence-band top lies 0.63 eV below r²SCAN's, and its conduction-band bottom 0.19 eV above r²SCAN's, whose gap is 3.28 eV with the supercell's settings. The chemical potentials are bounded by the crystal's competing phases, calculated in our DFT code with r²SCAN at 0 K, and by N₂ at 1000 K and 1 bar, with free energies from CODATA and the NIST-JANAF tables. Any lower form of its own formula is ignored.", "p-type limit: 0.73 eV, counted from the valence-band top into the gap. With the Fermi level there, the N vacancy (+) costs nothing. This is with chemical potentials, counted from the elements at 0 K, of −1.34 eV for Mg, −0.05 eV for As and −0.40 eV for N, in equilibrium with solid MgAs₄ from the Materials Project and solid Mg₃AsN from the Materials Project. By these energies the crystal can't form from N₂ at 1000 K and 1 bar (−1.03 eV for N), so the growth that needs the least of that gas is taken, whether or not it is the best. For p-type doping it is usually the worst.", "In that growth, with the Fermi level at the valence-band top, the formation energies, in the order in which the donors would pin it, are −0.73 eV for the N vacancy (+), −0.95 eV for interstitial Mg (2+), −0.85 eV for the N vacancy (2+, spin 1/2), −1.22 eV for As on Mg (3+), −0.47 eV for the N vacancy (3+), −0.46 eV for Mg on N (3+), 0.20 eV for Mg on N (4+, spin 1/2), 0.16 eV for As on Mg (2+, spin 1/2), 1.28 eV for Mg on N (5+), 0.53 eV for Mg on N (2+, spin 1/2), 1.47 eV for interstitial As (5+), 1.35 eV for interstitial As (4+, spin 1/2), 1.07 eV for interstitial As (3+), 2.53 eV for interstitial N (3+), 1.34 eV for As on Mg (+), 2.80 eV for interstitial N (2+, spin 1/2), 4.50 eV for N on Mg (3+), 3.01 eV for interstitial As (2+, spin 1/2), 2.19 eV for Mg on N (+), 4.91 eV for N on Mg (2+, spin 1/2), 3.18 eV for interstitial N (+) and 4.92 eV for N on Mg (+). Where a defect costs more at a greater charge, by these energies it never takes that charge with the Fermi level in the gap. Around the N vacancy (+), its nearest As (at first 1.76 Å away) moves about 0.15 Å inwards, and its 3 nearest Mg (at first 2.07 to 2.10 Å away) move by 0.1 to 0.4 Å outwards.", "n-type limit: 0.42 eV, counted from the conduction-band bottom into the gap. With the Fermi level there, Mg on As (3−) costs nothing. This is in the same growth.", "In that growth, with the Fermi level at the conduction-band bottom, the formation energies, in the order in which the acceptors would pin it, are −1.27 eV for Mg on As (3−), −0.08 eV for Mg on As (2−, spin 1/2), 0.22 eV for the Mg vacancy (2−), 0.38 eV for the N vacancy (−), 0.97 eV for the N vacancy (2−, spin 1/2), 1.75 eV for the N vacancy (3−), 4.60 eV for the As vacancy (5−), 3.95 eV for the As vacancy (4−, spin 1/2), 3.24 eV for interstitial N (3−), 4.35 eV for N on Mg (4−, spin 1/2), 5.77 eV for N on Mg (5−), 4.12 eV for N on Mg (3−), 3.51 eV for interstitial N (2−, spin 1/2), 3.52 eV for N on Mg (2−, spin 1/2), 5.99 eV for Mg on N (3−), 2.43 eV for interstitial N (−), 5.05 eV for Mg on N (2−, spin 1/2), 2.65 eV for the Mg vacancy (−, spin 1/2), 3.82 eV for N on Mg (−) and 5.78 eV for Mg on N (−). Where a defect costs more at a greater charge, by these energies it never takes that charge with the Fermi level in the gap. Mg on As (3−) has 4 N at 1.95 to 2.03 Å, where As had 4 N at 1.76 to 1.86 Å.", "HSE06 often falls short in a gap this wide. DD-RSH-CAM, a hybrid whose exact exchange follows the crystal's screening in r²SCAN, puts the band edges 5.0 eV apart, by our DFT code and without spin–orbit coupling. With its edges in place of HSE06's, the same defects would give a p-type limit of 1.35 eV and an n-type limit of 0.65 eV. In our tests on four oxides and nitrides, published n-type limits lay within about 0.2 eV of DD-RSH-CAM's, and three p-type ones between the two hybrids'."]}, "run_times": {"this_property": ["Our DFT code, r²SCAN single point (12 atoms, 72 k-points): 6 s on 4 vCPUs (Intel Xeon 6975P-C).", "Our DFT code, HSE06 single point with band energies (12 atoms, 36 k-points, bands at 3 k-points): 38 s on 16 vCPUs (Intel Xeon).", "Our DFT code, r²SCAN single point with band energies (12 atoms, 126 k-points, bands at 4 k-points): 8 s on 4 vCPUs (AMD EPYC 9R14).", "Our DFT code, r²SCAN DFPT Γ-point phonons, permittivity and Born charges with their ground state (12 atoms, 72 k-points, further k-points of its own for the field's response): 28 s on 16 vCPUs (AMD EPYC).", "pydefect, finite-size charge corrections, 132 runs: 2 to 3 s each on 4 vCPUs, summing to 4.7 min.", "Our DFT code, r²SCAN DFPT permittivity and Born charges with their ground state (12 atoms, 72 k-points, further k-points of its own for the field's response): 10 s on 16 vCPUs (AMD EPYC).", "Our DFT code, RPA@r²SCAN dielectric matrix at one q-point with its ground state (12 atoms, 4 k-points, 1,289 empty bands, 150 eV screening cutoff): 35 s on 16 vCPUs (Intel Xeon).", "Our DFT code, DD-RSH-CAM single point (12 atoms, 36 k-points): 19 s on 16 vCPUs (AMD EPYC).", "Our DFT code, DD-RSH-CAM's screened stand-in single point with band energies (12 atoms, 36 k-points, bands at 3 k-points): 42 s on 16 vCPUs (Intel Xeon).", "Its runs, timed or not, include those on the perfect crystal, and any on an element, but not those behind its hull of competing phases."]}}